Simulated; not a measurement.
{"formula": "BaAl2Te4", "space_group": "P4/nbm", "property": "orbital make-up of the electronic states", "method": {"name": "r²SCAN+rVV10, with Löwdin's projections of the states", "program": "our DFT code", "known_error": "In our tests on 61 crystals, our DFT code and VASP agreed within 0.05 eV on a centre and 1 point on a share nine times in ten, but another choice of orbitals often changes a share by 10 to 60% of itself, and typically moves a centre by 0.1 eV, or by 0.3 for an early metal's d and 0.7 for a metal's p."}, "notes": ["Our DFT code projects the states on free atoms' orbitals, made orthogonal by Löwdin's method, and our own script averages over energy, so counts and shares are approximate.", "A shell's centre is the mean energy of the middle 80% of its filled states, over all its element's atoms, and its marks are the means around their 10% and 90% points. Its count includes its share of the bonds, so a formally empty shell has one too.", "Energies are from the valence-band top, and states are counted down to −17 eV. A shell may have gaps between its marks, so its centre is a mean and needn't be a level. Weight in a distant band can pull a mark far out, and the centre too.", "The shares of the highest filled and the lowest empty state are means over any states that are degenerate with them. Those within 0.3 eV can differ, since a flatter band nearby can outweigh that state.", "The empty d shell of Ba is projected on for the shares, and not for the counts.", "The d shell of Ba is wide enough to take in part of the neighbours' states, so its weight in the filled states can be too high.", "These states are calculated without spin–orbit coupling, which would split Ba 5p and Te 5p.", "The remaining notes are on the crystal's structure and ground state.", "The gap in r²SCAN+rVV10 is typically 20 to 30% too narrow, by our tests.", "With spin–orbit coupling a gap in r²SCAN+rVV10 is usually too narrow, so it needn't be nearer the real one than the gap without."], "caution": "Some of these results are doubtful; see the notes after them.", "structure": {"origin_choice": 2, "cell": {"a": 8.55, "c": 6.709}, "sites": [["Ba", "2a", 0.25, 0.25, 0], ["Al", "2c", 0.75, 0.25, 0], ["Al", "2d", 0.75, 0.25, 0.5], ["Te", "8m", 0.0821, 0.9179, 0.2513]], "relaxed_in": "r²SCAN+rVV10", "starting_structure": "a measured one from the Crystallography Open Database"}, "values": {"filled_shells": {"Ba 5p": {"electrons_per_atom": 6.0, "centre_eV": -12.88, "lower_mark_eV": -13.0, "upper_mark_eV": -12.4}, "Al 3p": {"electrons_per_atom": 1.8, "centre_eV": null, "lower_mark_eV": null, "upper_mark_eV": -1.2}, "Te 5s": {"electrons_per_atom": 1.7, "centre_eV": -10.24, "lower_mark_eV": -11.1, "upper_mark_eV": -6.4}, "Te 5p": {"electrons_per_atom": 4.7, "centre_eV": -1.68, "lower_mark_eV": -4.1, "upper_mark_eV": -0.5}}, "shares_within_0.3_eV_of_the_valence_band_top_percent": {"Te 5p": 92, "Al 3p": 4, "Ba 5d": 2, "Te 5s": 1, "the rest": 2}, "shares_within_0.3_eV_of_the_conduction_band_bottom_percent": {"Te 5p": 24, "Ba 5d": 23, "Al 3p": 2, "the rest": 51}, "shares_of_the_highest_filled_state_percent": {"Te 5p": 87, "Al 3p": 11, "the rest": 2}, "shares_of_the_lowest_empty_state_percent": {"Te 5p": 23, "Ba 5d": 23, "the rest": 54}}, "ground_state": {"method": "r²SCAN+rVV10", "program": "our DFT code", "energy_above_hull_meV_per_atom": 0, "magnetic_order": "none"}, "notes_on_the_results": {"notes": ["Part of Al 3p lies far down, among the s bands, which pull its lower mark down to −10.5 eV, and can pull its centre too, which comes out at −4.57 eV, so neither is given as a value.", "The highest energy at which Ba 5p holds most of the states is −12.81 eV, and the next band begins 1.20 eV above that.", "The rest of the states lies in shells that aren't named, such as most elements' outer s, or in no orbital, as between the atoms. At the conduction-band bottom it is so large that the named shells are a poor description. Most metals' empty p shells aren't projected on, so their neighbours' counts and shares take in part of that weight."]}, "run_times": {"this_property": ["Our DFT code, r²SCAN+rVV10 single point with density of states, 2 runs (14 atoms, 36 k-points, 441-point k-mesh for the density of states): 25 to 28 s each on 16 vCPUs.", "Of these, the runs added for the analysis of the shells used 7.5 vCPU-minutes.", "Of these, the runs added for the analysis of the band edges used 6.7 vCPU-minutes."]}}